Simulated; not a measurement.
{"formula": "Tl4CeY3S8", "space_group": "R-3m", "property": "electric field gradients and quadrupole couplings", "method": {"name": "r²SCAN+rVV10", "program": "dft", "known_error": "In our tests on 74 crystals, none a known magnet or with a U, 83 quadrupole couplings lay typically 10% from the measured ones, but small ones can be far off, and in four salts with nearly degenerate d orbitals Fe's Mössbauer splittings were mostly 1.6 to 3 times too large."}, "notes": ["The gradients are for atoms at rest. Vzz is the tensor's principal value of largest size. A coupling is the size of eQVzz/h, for the isotope's tabulated quadrupole moment Q (Stone, IAEA, INDC(NDS)-0833, 2021). A site's number counts its element's sites in the structure's order.", "Spin–orbit coupling is left out, which can move the gradients at and beside Tl and Ce. In our tests it moved some heavy elements' by next to nothing, and Bi's in Bi₂Se₃ by over half.", "We haven't compared a gradient at Tl1 and Tl2 with measurement, so the known error doesn't cover it.", "The gradients are those of the magnetic state, whose order, uneven filling of the orbitals or slight distortion can give a site a gradient or an asymmetry that the structure's symmetry forbids. Where it makes a site's atoms differ, the largest is given. An NQR line leaves out the hyperfine field of that order, which would split it.", "The remaining notes are on the crystal's structure and ground state.", "r²SCAN leaves the 4f electron of trivalent Ce at the Fermi level, which can make an insulator a metal. A partly filled 4f shell has several states in r²SCAN, and a calculation can end in one that is up to 0.1 eV per atom above the lowest.", "Beside the open 4f shell of trivalent Ce, Eu or Yb, the gap in r²SCAN+rVV10 usually opens at the 4f levels, and was 4 to 8 times too narrow in our tests on five oxides.", "With spin–orbit coupling a gap in r²SCAN+rVV10 is usually too narrow, so it needn't be nearer the real one than the gap without.", "r²SCAN+rVV10 can choose the wrong magnetic order, or give one to a crystal that really has none."], "caution": "Some of these results are doubtful; see the notes after them.", "values": {"sites": {"Tl1": {"Vzz_1e21_V_per_m2": -7.94, "asymmetry": 0.0}, "Tl2": {"Vzz_1e21_V_per_m2": -6.84, "asymmetry": 0.1}, "Ce": {"Vzz_1e21_V_per_m2": null}, "Y": {"Vzz_1e21_V_per_m2": 1.96, "asymmetry": 0.34}, "S1": {"Vzz_1e21_V_per_m2": 0.68, "asymmetry": 0.0, "Vzz_axis": "along c", "isotope": "33S", "quadrupole_coupling_size_MHz": 1.14, "highest_NQR_line_MHz": 0.572}, "S2": {"Vzz_1e21_V_per_m2": -1.48, "asymmetry": 0.84, "Vzz_axis": "at 72° to its shortest bond (to Y)", "isotope": "33S", "quadrupole_coupling_size_MHz": 2.49, "highest_NQR_line_MHz": 1.38}}}, "structure": {"cell": {"a": 8.09, "c": 22.318}, "sites": [["Tl", "3a", 0, 0, 0], ["Tl", "9e", 0.5, 0, 0], ["Ce", "3b", 0, 0, 0.5], ["Y", "9d", 0.5, 0, 0.5], ["S", "6c", 0, 0, 0.2331], ["S", "18h", 0.1622, 0.8378, 0.0992]], "relaxed_in": "r²SCAN+rVV10", "starting_structure": "a calculated one from the Alexandria database"}, "ground_state": {"method": "r²SCAN+rVV10", "program": "dft", "energy_above_hull_meV_per_atom": 5, "magnetic_order": "ferromagnetic", "kind_of_order_is_decided_in_this_method": false}, "notes_on_the_results": {"notes": ["In 10²¹ V/m², Vzz comes out as +4.34 (asymmetry 0.00) at Ce. That isn't given as a value, since the f shell may be partly filled, and this calculation can't be relied on for which of its orbitals are filled.", "By Löwdin's projections, S1's p orbital along the axis of Vzz holds 1.57 electrons, and the two across it 1.61 each on average; S2's p orbital along the axis of Vzz holds 1.59 electrons, and the two across it 1.58 each on average. These counts move charge from anions to cations, so they compare only between sites with like neighbours, and to about 0.03 electron. In our tests an imbalance of under 0.2 electron followed the gradient poorly.", "Where the asymmetry is near 1, Vzz's sign and axis say little.", "The remaining notes are on the crystal's structure and ground state.", "The magnetic order is undecided, since the lowest states are too close to rank with confidence. The spins lie 8.1 Å or more apart and hardly couple, so they would be paramagnetic at all but the lowest temperatures."]}, "run_times": {"this_property": ["r²SCAN+rVV10 single point with electric field gradients (16 atoms, 100 k-points, spin-polarised): 53 s on 16 vCPUs (Intel Xeon).", "r²SCAN+rVV10 single point (16 atoms, 100 k-points, spin-polarised): 90 s on 16 vCPUs (Intel Xeon).", "Together these used 38 vCPU-minutes."]}}